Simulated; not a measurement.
{"formula": "C10H8ClMnN3O2", "space_group": "P-1", "property": "magnetic ordering temperature, exchange couplings and magnons", "method": {"name": "r²SCAN+rVV10 fit to collinear orders' energies, with a classical Monte Carlo", "program": "The DFT code and UppASD 6.0.2", "known_error": "On insulators in our tests, it came within a quarter of the measured ordering temperature for 8 of 17, and was mostly too high."}, "notes": ["These values belong to the calculated collinear order, which may well not be the real one, and another order would have others.", "The couplings are from the energies of collinear orders, with the relaxed crystal held. 13 runs were made, in cells of up to 100 atoms. The k-meshes have 12 to 18 points.", "The model leaves out anisotropy, which can hold a collinear order against a small gain.", "The Curie–Weiss temperature is much rougher than an ordering temperature, and can have the wrong sign where couplings compete.", "A coupling's neighbours are the number of such pairs that an atom of its first site has, on average.", "With the same couplings, quantum spins S would have mean-field and Curie–Weiss temperatures (S + 1)/S times as large as these classical ones.", "For Cr, Mn, Fe and Ni, r²SCAN's couplings are about 1.2 to 2.2 times too strong (judging by Alaei et al., arXiv:2504.15764). Classical spins order too low, which partly hides that in the temperature.", "The remaining notes are on the crystal's structure and ground state.", "Without a U, the gap in r²SCAN+rVV10 of a compound with moments on an open d shell can be several times too narrow.", "r²SCAN+rVV10 can choose the wrong magnetic order, or give one to a crystal that really has none."], "values": {"neel_temperature_K": 2.6, "mean_field_temperature_K": 16, "curie_weiss_temperature_K": -16, "model_keeps_the_order": false, "magnon_bandwidth_meV": null, "mean_spins_with_what_they_induce_μB": {"Mn": 5.0}, "chief_couplings": [{"pair": "Mn–Mn", "distance_Å": 3.5, "neighbours": 1, "spins": "opposed", "J_meV": -3.14}, {"pair": "Mn–Mn", "distance_Å": 7.05, "neighbours": 1, "spins": "opposed", "J_meV": -0.07}, {"pair": "Mn–Mn", "distance_Å": 7.16, "neighbours": 1, "spins": "opposed", "J_meV": -0.76}, {"pair": "Mn–Mn", "distance_Å": 7.21, "neighbours": 1, "spins": "opposed", "J_meV": -0.03}, {"pair": "Mn–Mn", "distance_Å": 7.93, "neighbours": 2, "spins": "parallel", "J_meV": -0.01}]}, "structure": {"cell": {"a": 7.579, "b": 7.927, "c": 9.268, "alpha": 94.69, "beta": 105.12, "gamma": 99.72}, "sites": [["Mn", "2i", 0.1581, 0.0833, 0.176], ["C", "2i", 0.1128, 0.7172, 0.9602], ["C", "2i", 0.1365, 0.2859, 0.4849], ["C", "2i", 0.1641, 0.3209, 0.6391], ["C", "2i", 0.2331, 0.2029, 0.7308], ["C", "2i", 0.2439, 0.0304, 0.5103], ["C", "2i", 0.2739, 0.0556, 0.6659], ["C", "2i", 0.2763, 0.6752, 0.0771], ["C", "2i", 0.28, 0.8794, 0.4317], ["C", "2i", 0.334, 0.7277, 0.479], ["C", "2i", 0.3349, 0.6308, 0.3484], ["O", "2i", 0.0312, 0.612, 0.8479], ["O", "2i", 0.0749, 0.8691, 0.9807], ["N", "2i", 0.1753, 0.1445, 0.4206], ["N", "2i", 0.2514, 0.8742, 0.2823], ["N", "2i", 0.2832, 0.7221, 0.2333], ["H", "2i", 0.08, 0.3714, 0.4075], ["H", "2i", 0.1298, 0.4361, 0.6872], ["H", "2i", 0.2554, 0.2257, 0.8519], ["H", "2i", 0.275, 0.5375, 0.0615], ["H", "2i", 0.329, 0.9609, 0.7338], ["H", "2i", 0.3685, 0.6941, 0.592], ["H", "2i", 0.3666, 0.505, 0.3266], ["H", "2i", 0.4027, 0.744, 0.055], ["Cl", "2i", 0.42, 0.2585, 0.1398]], "relaxed_in": "r²SCAN+rVV10", "starting_structure": "a measured one from the Crystallography Open Database"}, "ground_state": {"method": "r²SCAN+rVV10", "program": "dft", "energy_above_hull_meV_per_atom": 225, "magnetic_order": "antiferromagnetic"}, "notes_on_the_results": {"notes": ["They are fitted to E = −Σ J e·e over pairs of unit vectors, so a positive J favours parallel spins. There are 5 couplings, out to 7.9 Å, which take in those of longer bonds. The fit misses the energies by 0.01 meV per spin, where those energies span 4.0 meV per spin.", "All of one atom's couplings add up to: Mn +3.99 meV. In such a sum each counts as positive where it favours this order. In the model, parallel spins lie 4.0 meV per spin above this order, with the structure held.", "Cooled in UppASD, the model ends in another collinear order, 0.02 meV per spin below this order. That gain is 0.9% of the cooled state's energy. In that state the Mn–Mn pairs at 7.93 Å that are parallel in this order have a mean cosine of −1.00.", "In a classical Monte Carlo (UppASD) the cooled state orders at 2.6 K, against 16 K in mean field. That state isn't the collinear order that was calculated, but is nearly level with it and has no net moment either, so its temperatures are taken for the crystal's.", "The remaining notes are on the crystal's structure and ground state.", "Its volume ends 6% smaller than in the measured structure from which it began. The calculation leaves out thermal and zero-point expansion."]}, "run_times": {"this_property": ["r²SCAN+rVV10 single point, 13 runs (spin-polarised): from 11 s (50 atoms, 18 k-points) to 40 s (100 atoms, 12 k-points) on 16 vCPUs, summing to 4.7 min.", "UppASD, classical Heisenberg Monte Carlo temperature scan with the model's ground state (2 spins and 6 couplings per cell, supercells of some thousands of spins): 27 s on 16 vCPUs (Intel Xeon).", "Together these used 82 vCPU-minutes."]}}